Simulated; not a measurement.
{"formula": "NaLiB2N2H10", "space_group": "P-1", "property": "point defect", "of": {"defect": "H vacancy", "site": ["H", "2i", 0.4738, 0.5898, 0.6231]}, "method": {"name": "DD-RSH-CAM supercell at one k-point, with the atoms held where r²SCAN left them after a search in PBEsol, and corrected for its size", "program": "VASP 6.6.1, with our DFT code for the band gap and the permittivities, and pydefect 0.10.1 for the correction"}, "notes": ["The remaining notes are on the crystal's structure and ground state.", "The gap in r²SCAN is typically 20 to 30% too narrow, by our tests."], "caution": "Some of these results are doubtful; see the notes after them.", "values": {"host_band_gap_eV": 8.18, "stable_charges": [1, 0, -1], "further_charges_may_be_stable": true, "transition_levels": [{"charges": "+1/0", "above_valence_band_eV": 5.4, "below_conduction_band_eV": 2.78}, {"charges": "0/-1", "above_valence_band_eV": 6.76, "below_conduction_band_eV": 1.42}]}, "structure": {"cell": {"a": 5.056, "b": 7.147, "c": 8.777, "alpha": 102.55, "beta": 101.36, "gamma": 109.6}, "sites": [["Na", "2i", 0.1476, 0.268, 0.4813], ["Li", "2i", 0.4907, 0.061, 0.8697], ["B", "2i", -0.0366, 0.8717, 0.2478], ["B", "2i", 0.3551, 0.6894, 0.6967], ["N", "2i", 0.1078, 0.7573, 0.1429], ["N", "2i", 0.4883, 0.2214, 0.1163], ["H", "2i", 0.0452, 0.9756, 0.7941], ["H", "2i", -0.0232, 0.6825, 0.0262], ["H", "2i", 0.0974, 0.5725, 0.6704], ["H", "2i", 0.1159, 0.9365, 0.3904], ["H", "2i", 0.1325, 0.6419, 0.1868], ["H", "2i", 0.2677, 0.1704, 0.0979], ["H", "2i", 0.2911, 0.2366, 0.7577], ["H", "2i", 0.3625, 0.8316, 0.6373], ["H", "2i", 0.4738, 0.5898, 0.6231], ["H", "2i", 0.5394, 0.341, 0.0678]], "relaxed_in": "r²SCAN", "starting_structure": "a calculated one from the Open Quantum Materials Database"}, "ground_state": {"method": "r²SCAN", "program": "our DFT code", "energy_above_hull_meV_per_atom": 34, "magnetic_order": "none"}, "notes_on_the_results": {"notes": ["Charges from +3 to −1 were calculated, in a supercell of 128 atoms whose images lie 10.0 Å apart. There, at one mean-value k-point, away from Γ, VASP relaxed ten defect structures with PBEsol, and then, with r²SCAN, the best at each charge that the defect held. A relaxation stops, often at its first step in the second functional, once it is predicted to gain under 4 meV more in the first or 8 meV in the second, and that gain is counted. One that runs out of steps may have up to 50 meV left. The size correction (after Kumagai and Oba) uses a static permittivity of 3.9 to 5.5 by axis. Of two sites it is on the one that is lowest at a charge of +1, by 0.34 eV in PBEsol. Its other charges were started only there, and on another site its levels may differ. Of the ten sites that H has, only three were calculated.", "VASP then ran DD-RSH-CAM on three of the defect's structures and on the perfect cell, with the atoms held. Those are the states that were stable in r²SCAN or might become so, and the hybrid hasn't tested any other charge. The valence-band top is the perfect cell's highest level, moved by r²SCAN's step from its k-point to the true top, and the gap of 8.2 eV is DD-RSH-CAM's by our DFT code. DD-RSH-CAM's share of exact exchange falls from 100% at short range to 42% at long range, which is the inverse of the crystal's electronic permittivity, and is half way between at 0.4 Å.", "As the Fermi level rises through the gap, the defect's charge seems to go from +1 to 0, then −1. (+1/0) lies 5.40 eV above the valence-band top and 2.78 eV below the conduction-band bottom. (0/−1) lies 6.76 eV above the valence-band top and 1.42 eV below the conduction-band bottom.", "Counting from the valence-band top, the study from r²SCAN's energies, in HSE06's gap of 5.6 eV, has (+1/0) at 3.50 eV; (0/−1) at 5.02 eV. That puts (+1/0) 2.06 eV and (0/−1) 0.54 eV below HSE06's conduction-band bottom.", "At a charge of +1, its nearest B (at first 1.23 Å away) moves about 0.5 Å outwards. At a charge of 0, with one unpaired electron and 71% of the atoms' spin on one B, its nearest B (at first 1.23 Å away) moves about 0.05 Å outwards. At a charge of −1, its nearest B (at first 1.23 Å away) moves about 0.05 Å inwards.", "It didn't settle on every site, so a lower one may have been missed.", "The study in r²SCAN has these doubts, which the hybrid hasn't tested. A separate search, for the crystal's doping limits, found this defect lower, with a formation energy at the valence-band top of 5.13 eV at a charge of −1, though perhaps on another site. So a stable charge or a level may be missing or wrong here.", "The remaining notes are on the crystal's structure and ground state.", "Learned potentials relaxed some other structures of this formula and put them higher, and DFT didn't calculate them, so one may still be lower."], "on_the_method": {"known_error": "This sort of defect wasn't checked systematically, but donors' levels deeper than 0.1 eV were 0.4 eV from measured ones on average, and anion vacancies' 0.2 eV."}}, "run_times": {"this_property": ["Our DFT code, r²SCAN DFPT permittivity and Born charges with their ground state (32 atoms, 48 k-points, further k-points of its own for the field's response): 14 s on 16 vCPUs (AMD EPYC).", "Our DFT code, RPA@r²SCAN dielectric matrix at one q-point with its ground state (32 atoms, 4 k-points, 1,163 empty bands, 150 eV screening cutoff): 80 s on 16 vCPUs (Intel Xeon).", "Our DFT code, DD-RSH-CAM single point (32 atoms, 24 k-points): 85 s on 16 vCPUs (Intel Xeon).", "Our DFT code, DD-RSH-CAM's screened stand-in single point with band energies (32 atoms, 24 k-points, bands at 1 k-point): 43 s on 16 vCPUs (AMD EPYC).", "Our DFT code, r²SCAN single point (32 atoms, 48 k-points): 3 s on 16 vCPUs (AMD EPYC).", "Our DFT code, HSE06 single point with band energies (32 atoms, 24 k-points, bands at 1 k-point): 50 s on 16 vCPUs (Intel Xeon).", "Our DFT code, r²SCAN single point with band energies (32 atoms, 72 k-points, bands at 4 k-points): 7 s on 16 vCPUs (Intel Xeon).", "Our DFT code, r²SCAN DFPT Γ-point phonons, permittivity and Born charges with their ground state (32 atoms, 48 k-points, further k-points of its own for the field's response): 49 s on 16 vCPUs (AMD EPYC).", "pydefect, finite-size charge corrections, 10 runs: 2 to 3 s each on 4 vCPUs, summing to 23 s.", "Its runs, timed or not, include those on the perfect crystal, and the semilocal search for the defect's structures."]}}